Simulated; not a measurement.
{"formula": "Zr4Zn2N", "space_group": "Fd-3m", "property": "electron–phonon coupling and superconductivity", "method": {"name": "An attempt at harmonic phonons and their coupling to the electrons by linear response in r²SCAN, without spin–orbit coupling, and then at the isotropic Eliashberg equations, with an assumed μ* of 0.13, the conventional value (arXiv:cond-mat/9604124), which we take at the phonons' root mean square energy", "program": "dft"}, "notes": ["The DFT code relaxed the crystal again in r²SCAN, where its volume is the same. Linear response gave its harmonic phonons and their coupling to the electrons, on a mesh that stands for a supercell 12 Å wide. The electrons' smearing of 0.4 eV, with which the phonons were calculated, can hide a weak charge-density wave. For the sums over the Fermi surface, the phonons and their coupling were interpolated onto a much denser mesh."], "caution": "Some of these results are doubtful; see the notes after them.", "structure": {"origin_choice": 2, "cell": {"a": 12.442}, "sites": [["Zr", "16c", 0, 0, 0], ["Zr", "48f", 0.4432, 0.125, 0.125], ["Zn", "32e", 0.2132, 0.2132, 0.2132], ["N", "16d", 0.5, 0.5, 0.5]], "relaxed_in": "r²SCAN", "starting_structure": "a calculated one from the Alexandria database"}, "values": {"electron_phonon_coupling_lambda": null, "superconducting_temperature_K": null}, "ground_state": {"method": "r²SCAN", "program": "dft", "energy_above_hull_meV_per_atom": 28, "magnetic_order": "none"}, "notes_on_the_results": {"notes": ["No value is given. Its Fermi surface has features that are too fine for the mesh. There were 2 runs, in which the phonons' mesh, the k-points and the Fermi surface's mesh stood for supercells of the following widths. At 12, 37 and 100 Å, the Fermi surface wasn't well resolved, and λ was 0.95. At 12, 37 and 149 Å, the same happened. No larger mesh was tried, by our limits on a calculation's memory and time.", "The run's numbers follow all the same. They may be far off.", "Coupling: λ = 0.95, with 1.08 states per eV per atom at r²SCAN's Fermi level. The density of states is averaged over much less than 0.1 eV, and a mean over that range differs from it. The phonons that couple have a logarithmic mean of 19.0 meV and a root mean square of 25.5 meV, so λ⟨ω²⟩ = 622 meV². That product goes inversely as the mass of the atoms that move, so it weighs light atoms most, and compares the strength of scattering only between crystals of like masses. The highest phonon is 59.6 meV.", "Phonons under 19.2 meV give half of λ. By wavevector, the 47% of the zone that couples most strongly gives half. The three lowest of the 84 branches give 6%. By the atoms that move, Zr gives 0.57, Zn gives 0.29 and N gives 0.10.", "Transition: the isotropic Eliashberg equations give 11.6 K with an assumed repulsion of μ* = 0.13 at the phonons' root mean square energy, 14.2 K with 0.10 and 9.3 K with 0.16. McMillan's formula gives 12.1 K, and Allen and Dynes's 12.8 K.", "The anisotropic equations, which let the gap vary over the Fermi surface as it can in a clean crystal, and follow the density of states away from the Fermi level, give 12.0 K. At a quarter of that temperature, the middle 90% of the states at the Fermi level have gaps of 1.70 to 2.17 meV, a spread of 23% of their mean.", "The coupling makes the electrons 1 + λ = 1.95 times as heavy, and with that their heat capacity over the temperature is γ = 34.71 mJ/(mol K²) per formula unit. The bands alone give a plasma energy of E = 1.7 eV and a Fermi speed of v = 0.13 × 10⁶ m/s, in the mean over directions. Without defects, the London penetration depth is then ħc√(1 + λ)/E = 164 nm. Mitrović's fit gives a superconducting gap of Δ = 1.91 meV for the isotropic transition, and so a coherence length of ħv/(πΔ(1 + λ)) = 7.39 nm.", "With an eighth of the points on the mesh for the Fermi surface, λ comes out within 1%, and the transition 0.2 K lower. The density of states on the mesh for the Fermi surface is 36% above the converged one, so λ is probably about as much too high. The figure that is given for the states at the Fermi level is the converged one, and not the mesh's. These numbers are from the run at 12, 37 and 149 Å. At q = (0.5, 0.5, 0.5) in the reciprocal axes of the cell that is given, where a distortion would double the primitive cell, the phonons are merely interpolated, so an instability there could be missed.", "The Fermi level lies on a narrow peak, where the density of states is 61% above its mean over about 0.2 eV either way. The smeared phonons don't feel that peak, and scattering would wash it out, so λ may be too high. Spin fluctuations are left out, and if they are strong here they would lower the transition, or remove it."], "on_the_method": {"known_error": "In our tests on 39 superconductors it gave 0.3 to 5.5 times the measured transition temperature, and typically 1.3 times, on 20 its λ was typically 1.5 times the value inferred from experiment, and a few metals that hardly superconduct, or don't, got transitions of up to 12 K. Those runs had passed the checks that this one failed."}}, "run_times": {"this_property": ["r²SCAN single point (28 atoms, 3×3×3 k-mesh): 11 s on 4 vCPUs (AMD EPYC).", "r²SCAN single point (28 atoms, 6×6×6 k-mesh): 8 s on 16 vCPUs (AMD EPYC).", "r²SCAN relaxation (28 atoms, 5×5×5 k-mesh, 3 steps): 12 s on 16 vCPUs (Intel Xeon).", "r²SCAN DFPT electron–phonon coupling with its ground state, Boltzmann resistivity and Eliashberg equations, 2 runs (28 atoms, 108 k-points, 4-point q-mesh): 1.7 h (6,912-point fine k- and q-mesh) and 2.6 h (2,048-point fine k- and q-mesh) on 60 vCPUs.", "Together these used 261 vCPU-hours."]}}